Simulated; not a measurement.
{"formula": "K2BaRuO4", "space_group": "I-4m2", "property": "magnetic ground state among collinear orders", "method": {"name": "r²SCAN", "program": "dft", "known_error": "On insulators without a U in our tests, it told rightly whether a magnet has a net moment or is an antiferromagnet in 124 of 135, missed measured ordered moments by 0.4 μB on average, and gave an order to 9 of 22 that really have none. Its competing phases and elements may have used any of our builds. Put on one zero, their energies agreed within 0.13 meV per atom in nine of ten, but about one magnetic run in fifty ended in another state."}, "notes": ["The moments are spins alone, and a site's is that within a sphere whose radius is about 0.4 of its atom's shortest bond. That holds only a third to three quarters of a 4d or 5d ion's spin."], "caution": "Some of these results are doubtful; see the notes after them.", "structure": {"cell": {"a": 6.279, "c": 7.07}, "sites": [["K", "2a", 0, 0, 0], ["K", "2c", 0, 0.5, 0.25], ["Ba", "2b", 0, 0, 0.5], ["Ru", "2d", 0, 0.5, 0.75], ["O", "8h", 0.2882, 0.7882, 0.25]], "relaxed_in": "r²SCAN", "starting_structure": "a calculated one from the Alexandria database"}, "values": {"magnetic_order": "ferromagnetic", "kind_of_order_is_decided_in_this_method": true, "net_moment_μB_per_formula_unit": 2.0, "magnetisation_T": 0.17, "site_moments_μB": {"Ru": 0.98, "O": 0.14}, "list_of_orders": [{"order": "parallel spins", "energy_meV_per_magnetic_atom": 0}, {"order": "spins opposed in half of the Ru–Ru pairs at 5.68 Å, half at 6.28 Å and all at 7.07 Å", "energy_meV_per_magnetic_atom": 2.0}, {"order": "spins opposed in half of the Ru–Ru pairs at 5.68 Å, all at 6.28 Å and all at 7.07 Å", "energy_meV_per_magnetic_atom": 2.2}, {"order": "spins opposed in half of the Ru–Ru pairs at 5.68 Å, all at 6.28 Å and none at 7.07 Å", "energy_meV_per_magnetic_atom": 2.3}, {"order": "spins opposed in all of the Ru–Ru pairs at 5.68 Å, none at 6.28 Å and none at 7.07 Å", "energy_meV_per_magnetic_atom": 4.9}]}, "ground_state": {"method": "r²SCAN", "program": "dft", "energy_above_hull_meV_per_atom": 52}, "notes_on_the_results": {"notes": ["By their coarse meshes of k-points, the list's energies can be several meV off.", "This is the lowest state found from eight collinear starts. The list's distances and energies, per Ru, are from rougher runs with fewer k-points, on the structure relaxed from parallel spins. With the full k-points, and relaxed only where that promised a gain, the best other state lies 2.0 meV per Ru higher. The list leaves out further states, from +2.3 up.", "Without a U, the gap in r²SCAN of a compound with moments on an open d shell can be several times too narrow.", "The ground state leaves out spin–orbit coupling, which is strong on Ru, and can change or remove the moments, and with them the order and any gap."]}}